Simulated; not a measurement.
{"formula": "KAuS", "space_group": "Cmcm", "property": "Seebeck coefficient against doping and temperature", "of": {"carriers": "holes"}, "method": {"name": "Boltzmann equation at a constant relaxation time, on r²SCAN's bands with spin–orbit coupling and without rVV10", "program": "The DFT code and BoltzTraP2 26.3.1", "known_error": "In our only tests with gaps over 1 eV in r²SCAN, on three oxides and TiCoSb, whose gaps reach 2.2 eV, it fell short of all 14 measured coefficients, typically by a third."}, "notes": ["BoltzTraP2 interpolated the bands from 224 k-points that symmetry leaves distinct, and misses further points near the edges by about 1 meV.", "Each mass is that of one parabolic band with as many holes and the same conductivity or Seebeck coefficient.", "The values without an axis are for grains of all orientations side by side.", "While one sign of carrier conducts, the coefficient depends on how the relaxation time changes with energy, and not on its length. The second set of values has scattering in proportion to the density of states, which in doped crystals missed measurements by more, nearly always falling short, and sometimes had the wrong sign.", "Doping only moves the Fermi level in the static crystal's bands, which is crude at 10²¹ per cm³. Phonon drag and polarons are left out, and whether the crystal can be so doped or so heated isn't calculated.", "The remaining notes are on the crystal's structure and ground state.", "The gap in r²SCAN+rVV10 is typically 20 to 30% too narrow, by our tests.", "With spin–orbit coupling a gap in r²SCAN+rVV10 is usually too narrow, so it needn't be nearer the real one than the gap without."], "caution": "Some of these results are doubtful; see the notes after them.", "structure": {"cell": {"a": 6.237, "b": 7.841, "c": 6.446}, "sites": [["K", "4c", 0, 0.3723, 0.25], ["Au", "4a", 0, 0, 0], ["S", "4c", 0, 0.7872, 0.25]], "relaxed_in": "r²SCAN+rVV10", "starting_structure": "a measured one from the Crystallography Open Database"}, "values": {"net_doping_per_cm3": [1e+18, 1e+19, 1e+20, 1e+21], "seebeck_coefficient_microvolt_per_K": {"300 K": [536, 342, 178, 86], "600 K": [687, 489, 300, 142], "900 K": [756, 558, 362, 181]}, "seebeck_coefficient_with_scattering_by_density_of_states_microvolt_per_K": {"300 K": [449, 254, 80, 14], "600 K": [570, 372, 183, 59], "900 K": [657, 459, 267, 122]}, "seebeck_coefficient_by_axis_microvolt_per_K": {"a": {"300 K": [513, 317, 144, 39], "600 K": [628, 430, 239, 75], "900 K": [684, 486, 290, 104]}, "b": {"300 K": [550, 357, 199, 86], "600 K": [689, 491, 299, 117], "900 K": [728, 529, 332, 133]}, "c": {"300 K": [542, 348, 184, 94], "600 K": [700, 503, 314, 157], "900 K": [773, 575, 379, 198]}}, "conductivity_over_relaxation_time_1e18_per_ohm_m_s": {"300 K": [0.025, 0.25, 2.2, 15], "600 K": [0.017, 0.17, 1.6, 13], "900 K": [0.013, 0.13, 1.3, 11]}, "conductivity_over_relaxation_time_by_axis_1e18_per_ohm_m_s": {"a": {"300 K": [0.017, 0.17, 1.4, 5.4], "600 K": [0.0085, 0.084, 0.76, 4.1], "900 K": [0.0049, 0.049, 0.46, 3.0]}, "b": {"300 K": [0.0097, 0.096, 0.9, 7.9], "600 K": [0.0075, 0.074, 0.72, 5.9], "900 K": [0.0055, 0.055, 0.54, 4.4]}, "c": {"300 K": [0.048, 0.48, 4.4, 32], "600 K": [0.035, 0.35, 3.4, 29], "900 K": [0.03, 0.3, 2.9, 27]}}, "fermi_level_below_the_valence_band_top_eV": {"300 K": [-0.09, -0.03, 0.04, 0.15], "600 K": [-0.27, -0.15, -0.02, 0.13], "900 K": [-0.48, -0.3, -0.11, 0.09]}, "conductivity_mass_in_electron_masses": {"300 K": [1.1, 1.1, 1.3, 1.9], "600 K": [1.6, 1.7, 1.7, 2.2], "900 K": [2.1, 2.1, 2.1, 2.5]}, "seebeck_mass_in_electron_masses": {"300 K": [1.4, 1.4, 1.7, 3.0], "600 K": [2.2, 2.2, 2.4, 2.8], "900 K": [2.5, 2.5, 2.6, 2.7]}, "highest_power_factor_over_relaxation_time_1e10_W_per_m_K2_s": {"300 K": 12, "600 K": 26, "900 K": 38}, "doping_at_that_power_factor_per_cm3": {"300 K": 7e+20, "600 K": 9e+20, "900 K": 1e+21}, "seebeck_coefficient_at_that_power_factor_microvolt_per_K": {"300 K": 102, "600 K": 149, "900 K": 181}, "gap_of_these_bands_eV": 2.26}, "ground_state": {"method": "r²SCAN+rVV10", "program": "dft", "energy_above_hull_meV_per_atom": 0, "magnetic_order": "none"}, "notes_on_the_results": {"notes": ["The bands have a gap of 2.26 eV, against a gap of 2.42 eV without spin–orbit coupling.", "Within 0.3 eV of their top, the valence bands have maxima at the zone-boundary point k = (0, 1, 0) (one valley), at the zone-boundary point k = (0.5, 0.5, 0) (2 valleys, 0.11 eV lower) and at Γ (one valley, 0.22 eV lower). Here k is in the reciprocal axes of the conventional cell. Valleys with a barrier of under 15 meV between them count as one.", "The highest power factor is sought among the dopings of 10¹⁷ to 10²¹ per cm³ that give the coefficient the carriers' own sign, and leave the Fermi level within 0.5 eV of the gap. At 900 K it is still rising at one of those limits.", "The remaining notes are on the crystal's structure and ground state.", "Only estimates put some other structures of this formula higher, so one may still be lower. They rest partly on a stored DFT result in the DFT code's r²SCAN, shifted by a fit to the scale of the DFT code's r²SCAN+rVV10, and partly on a structure that a learned potential relaxed, and DFT didn't."]}, "run_times": {"this_property": ["r²SCAN single point, 2 runs (6 atoms): 5 s (60 k-points) and 7 s (240 k-points) on 4 vCPUs (AMD EPYC).", "r²SCAN single point with band energies, 3 runs (6 atoms, 60 k-points): from 5 s (bands at 10 k-points) to 11 s (bands at 79 k-points) on 4 vCPUs (AMD EPYC), summing to 22 s.", "r²SCAN+SOC single point with band energies, 3 runs (6 atoms, 60 k-points): from 9 s (bands at 48 k-points) to 15 s (bands at 130 k-points) on 16 vCPUs (AMD EPYC), summing to 34 s.", "BoltzTraP2, band interpolation and Boltzmann transport (6 atoms, 5 bands, 224 irreducible k-points): 5 s on 4 vCPUs (AMD EPYC).", "BoltzTraP2, band interpolation and search for valleys (6 atoms, 5 bands, 224 irreducible k-points): 3 s on 4 vCPUs (AMD EPYC).", "Together these used 12 vCPU-minutes."]}}